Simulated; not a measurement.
{"formula": "Ba2Mg12Sn7", "space_group": "P-3", "property": "surface energy and band edges", "of": {"face": "(1 1 -2 0)", "termination": "half a plane of Ba2Sn, with Mg at 0.18 Å beneath it as cut"}, "method": {"name": "r²SCAN on a slab, with HSE06 for the band edges that are marked so", "program": "dft", "known_error": "In our tests on ten faces, ionisation energies were on average 0.4 eV off in HSE06 and 0.8 in r²SCAN, and up to 1.1 and 1.7 too low (MgO), and seven faces' affinities 0.3 and 0.4 eV off on average, and up to 0.9 and 1.2; the surface energy is untested."}, "notes": ["The band edges given are the crystal's own.", "The surface stress is rough: in our test on one face of a metal, it went from 0.8 to 1.9 N/m with the mesh and the thickness.", "The cut leaves half of one plane on each side, and a face that ends in a whole plane can have very different values.", "The slab is bare and stoichiometric. A learned potential (PET-OMat) chose its cut and starting positions, from which r²SCAN relaxed it, with its middle held. A reconstruction may have been missed.", "The remaining notes are on the crystal's structure and ground state.", "With spin–orbit coupling a gap in r²SCAN is usually too narrow, so it needn't be nearer the real one than the gap without."], "caution": "Some of these results are doubtful; see the notes after them.", "values": {"surface_energy_J_per_m2": 0.74, "ionisation_energy_eV": 3.02, "electron_affinity_eV": 2.92, "ionisation_energy_hse06_eV": 3.09, "electron_affinity_hse06_eV": 2.96, "work_function_eV": 3.22, "gap_at_face_eV": 0.0, "tensile_surface_stress_averaged_over_directions_N_per_m": 0.5, "outer_atoms_move_out_from_slab_middle_A": {"Sn": 0.05, "Ba": -0.21}}, "structure": {"cell": {"a": 11.712, "c": 4.684}, "sites": [["Ba", "2d", "1/3", "2/3", 0.2422], ["Mg", "6g", 0.0508, 0.4279, 0.7499], ["Mg", "6g", 0.1137, 0.2581, 0.2409], ["Sn", "1a", 0, 0, 0], ["Sn", "6g", 0.1157, 0.7039, 0.7438]], "relaxed_in": "r²SCAN", "starting_structure": "a calculated one from the Alexandria database", "slab": {"atoms": 126, "thickness_A": 17.6, "surface_cell": {"a": 9.37, "b": 20.29, "gamma": 90.0}}}, "ground_state": {"method": "r²SCAN", "program": "dft", "energy_above_hull_meV_per_atom": 0, "magnetic_order": "none"}, "notes_on_the_results": {"notes": ["Relaxing forms new Mg–Sn bonds of 2.85 Å in place of severed ones.", "It moves Sn atoms by up to 1.2 Å, so the values are of a face that has rearranged, and may no longer end as it was cut.", "The face has states of its own at the Fermi level. Moments or a larger reconstruction could open a gap and lower the energy.", "In the slab's middle the Fermi level lies 0.2 eV under the crystal's gap. In a thick crystal, charge would pass between the face and the inside and bend the bands, so the ionisation energy and the affinity may be too low by about as much.", "HSE06 was run on a mesh that is coarse for a slab with no gap, so its band edges are less sure.", "The cut breaks 11.6 Mg–Sn (2.86 to 3.08 Å) and 4.2 Ba–Sn (3.64 to 3.65 Å) bonds per nm², besides 14.7 Ba–Mg (3.85 to 4.15 Å) and 8.4 Mg–Mg (3.22 to 3.57 Å) contacts, for the two new faces together.", "The values leave out spin–orbit coupling, which takes the crystal's gap from 0.11 to 0.00 eV, and can move both band edges. If it inverts the bands, the real face may have states that cross the gap.", "Another cut of this face gives 0.76 J/m², as the mean of its two sides.", "The remaining notes are on the crystal's structure and ground state.", "In r²SCAN, a gap as narrow as this crystal's is often half the real one, or less.", "Spin–orbit coupling takes the ground state's density of states at the Fermi level from 0.00 to 0.03 per eV per atom."]}, "run_times": {"this_property": ["The learned potential PET-OMat, first guess at the structure, which DFT may not use (21 atoms): 7 s on 4 vCPUs (AMD EPYC).", "The learned potential PET-OMat, screening and relaxations of candidate slabs, 4 runs: from 1.8 min (at most 128 atoms, 1 face) to 12 min (at most 128 atoms, 14 faces) on 16 vCPUs (AMD EPYC), summing to 20 min.", "r²SCAN single point, 27 runs: from 15 s (21 atoms, 72 k-points) to 9.8 min (210 atoms, 6 k-points, cell with vacuum) on 16 vCPUs, summing to 76 min.", "r²SCAN relaxation in a fixed cell, 16 runs (cell with vacuum): from 49 s (42 atoms, 10 k-points, 5 steps) to 20 min (210 atoms, 4 k-points, 13 steps) on 16 vCPUs, summing to 67 min.", "HSE06 single point with band energies, 2 runs (21 atoms, 36 k-points): 43 s (bands at 3 k-points) and 61 s (bands at 7 k-points) on 32 vCPUs (AMD EPYC).", "r²SCAN single point with band energies, 2 runs (21 atoms, bands at 1 k-point): 16 s (36 k-points) and 18 s (45 k-points) on 4 vCPUs (Intel Xeon).", "r²SCAN single point with band energies, 2 runs (cell with vacuum): 4.0 min (105 atoms, 9 k-points, bands at 6 k-points) and 22 min (210 atoms, 6 k-points, bands at 10 k-points) on 16 vCPUs (Intel Xeon).", "HSE06 single point, 4 runs (cell with vacuum): from 3.6 min (63 atoms, 4 k-points) to 8.2 min (84 atoms, 3 k-points) on 16 vCPUs (Intel Xeon), summing to 23 min.", "Together these used 58 vCPU-hours.", "These runs were for 6 cuts of its faces together."]}}